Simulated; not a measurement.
{"material": "amorphous SiO₂/largely crystalline HfO₂ with an oxide layer of 50% Be and 50% Ga", "family": "dipole layers between amorphous silica and largely crystalline hafnia", "design": {"dopant": "Be", "codopant": "Ga", "share": 50}, "added_cations_1e14_per_cm2": {"Be": 3.63, "Ga": 3.63}, "method": "Learned potentials made this structure. NEP89 quenched the two films, and PET-MAD relaxed them, and then, with every mass set to 25 u, melted the middle of the stack at 5000 K, held it at 3200 K for 4.5 ps, cooled it to 1400 K in 9 ps and then to 100 K, and relaxed it. r²SCAN at 500 eV (PAW, Γ point, dipole correction) then relaxed it for up to 12 steps, towards 0.12 eV/Å. Atoms tagged 0 stayed where the potentials put them, and those tagged 2 moved as one body. The undoped stacks' and crystalline oxides' values were calculated beforehand in the DFT code, with the same PAW files. A threshold shift is the vacuum step of a blank, which is the same stack with a layer of HfO₂, less this stack's.", "check_against_measurements": "This method missed its check: for six elements, differences between mean shifts were 0.32 V off, where 0.25 was allowed and predicting no change gives 0.44. That supports a large change's direction, and not its size. The other quantities are unchecked. No measured shift was compared for Be. No measured shift was compared for Ga.", "limits": "There is no silicon channel, gate metal or fixed charge, and the layer was put at the interface by hand. The potentials have no explicit long-range electrostatics. PET-MAD's energies favour large dipoles more than r²SCAN's do, so it probably exaggerates differences between layers. The slab's free faces can set its gap. The melt's height is fixed by an assumed volume for each oxide, which the added thickness mostly repeats.", "note": "This is one small glass. Its step scatters from glass to glass by 0.6 to 1.2 V, depending on the layer, so only the mean of many is a prediction. A state's shares are as the DFT code divides it among the atoms, and another division would give other shares.", "zero_of_the_shifts": "The blank only adds HfO₂ to HfO₂, which should shift nothing, yet its vacuum step lies 0.26 ± 0.05 V from that of the stack with no layer, for an unknown cause. So the zero of these shifts is unsure by about that much, and those from the blank were mostly more negative than the measured ones.", "threshold_shift_of_all_cells_V": {"mean": 0.03, "standard_error": 0.076, "cells": 126, "mean_from_the_stack_with_no_layer": 0.293}, "r2SCAN": {"vacuum_step_hafnia_less_silica_eV": -0.432, "slab_gap_eV": 3.299, "highest_filled_state_shares": {"Si": 0.0, "O": 0.95, "Hf": 0.05, "Ga": 0.0, "Be": 0.0}, "lowest_empty_state_shares": {"Si": 0.06, "O": 0.54, "Hf": 0.18, "Ga": 0.19, "Be": 0.02}, "threshold_shift_V": -1.59, "largest_force_left_eV_per_angstrom": 0.054, "dopants": {"Be": {"effective_coordination_number": 2.95, "oxygen_bond_angstrom": 1.55, "share_of_its_oxygens_on_Si": 0.5, "share_of_its_oxygens_on_Hf": 0.58}, "Ga": {"effective_coordination_number": 4.23, "oxygen_bond_angstrom": 1.892, "share_of_its_oxygens_on_Si": 0.38, "share_of_its_oxygens_on_Hf": 0.75}}, "Si_O_Si_bridges": 40, "oxygens_on_one_Si": 16, "O_O_bonds": 0}, "structure_from_the_learned_potentials": {"cell_angstrom": [10.5, 10.5, 28.0], "elements": "Si O Si O Si O Si Si O O O Si O Si O O O Si O O O O Si O Si O O O O Si O O O O O O Si Si Si Si Si O O O O O Si O O O O O O O O O Si O O O Si Si O O O Si O Si O O Si Si O O Hf Hf O O Hf O Hf O O O O Hf Hf O Hf O Hf O O Hf O O O O O Hf O Hf O O O O Hf O O O O Hf O O Hf O O Hf Hf O O Hf O Hf Hf O Hf O O O Hf O O O Hf O O O O O O Hf Hf O O O Ga Ga O Be O O Ga Ga O Be Be O O O O Be", "tags": "010100001111110111111101100110010010111010000111100000100001010011010010121221122121122112221112211121211111221211112211122212121221221222121222111111111111111111", "positions_angstrom": [[3.743, 9.258, 7.329], [4.558, 9.574, 13.313], [0.996, 9.025, 6.488], [4.171, 4.688, 10.053], [5.669, 6.847, 7.495], [3.729, 0.395, 7.542], [1.188, 6.043, 6.168], [9.689, 3.949, 5.937], [0.449, 6.299, 16.863], [1.356, 8.258, 12.958], [8.809, 2.701, 10.29], [8.714, 1.343, 9.38], [2.25, 5.318, 11.487], [1.217, 4.093, 11.238], [6.398, 7.084, 8.92], [6.724, 9.371, 11.833], [4.298, 4.832, 15.11], [8.453, 5.963, 12.519], [0.251, 4.58, 10.01], [0.642, 3.789, 12.75], [7.92, 6.388, 13.978], [0.822, 1.886, 14.724], [3.985, 4.706, 6.29], [7.069, 2.094, 12.447], [4.954, 3.417, 15.323], [5.349, 4.508, 5.364], [6.988, 3.467, 7.197], [1.744, 2.569, 10.835], [1.774, 10.452, 10.164], [10.188, 5.199, 8.602], [9.614, 4.097, 7.564], [9.389, 3.671, 14.64], [8.946, 6.193, 8.887], [3.477, 3.138, 6.528], [10.01, 6.404, 12.201], [4.702, 2.614, 8.61], [3.863, 5.617, 11.359], [8.224, 9.374, 11.133], [4.96, 3.297, 10.018], [4.295, 1.884, 7.225], [7.658, 3.216, 11.303], [2.595, 9.152, 6.18], [4.532, 5.652, 7.54], [8.241, 4.316, 5.231], [0.747, 9.041, 8.098], [4.62, 2.127, 11.099], [0.22, 7.871, 11.899], [8.292, 8.517, 9.768], [0.957, 7.965, 10.426], [8.18, 1.117, 6.193], [0.695, 7.567, 5.821], [9.844, 1.242, 8.202], [0.072, 10.287, 5.999], [0.232, 5.026, 5.35], [2.912, 0.644, 12.415], [2.716, 5.594, 5.764], [6.854, 4.629, 6.046], [5.634, 1.477, 6.413], [7.288, 1.22, 8.604], [6.497, 3.71, 10.335], [9.772, 1.103, 6.551], [0.512, 3.42, 14.31], [5.046, 8.304, 6.992], [3.22, 8.6, 8.722], [7.54, 6.547, 11.257], [7.802, 6.996, 9.682], [6.85, 6.189, 6.556], [1.716, 8.994, 9.398], [0.929, 5.877, 7.779], [10.278, 2.436, 5.753], [1.639, 1.034, 11.385], [7.044, 1.832, 7.108], [6.863, 1.137, 15.609], [3.258, 3.112, 20.756], [4.554, 8.87, 15.408], [2.009, 6.604, 22.342], [6.112, 4.858, 22.766], [2.632, 9.296, 15.17], [3.39, 9.876, 18.614], [0.862, 4.854, 22.769], [2.01, 3.106, 22.342], [1.948, 2.367, 17.88], [8.507, 3.105, 20.757], [1.462, 10.193, 18.243], [7.504, 10.47, 17.788], [9.921, 8.354, 21.238], [7.259, 3.106, 22.343], [0.418, 0.72, 12.374], [3.508, 3.324, 18.5], [0.865, 8.354, 22.763], [4.672, 8.358, 21.238], [5.786, 10.108, 20.953], [1.153, 4.449, 15.404], [4.985, 1.087, 12.649], [4.727, 4.834, 19.156], [0.864, 1.356, 22.765], [8.506, 6.609, 20.756], [9.806, 1.486, 19.088], [6.545, 6.621, 18.059], [4.285, 6.627, 18.285], [3.305, 4.859, 22.714], [8.455, 6.616, 18.569], [0.535, 6.602, 20.953], [2.58, 7.99, 17.861], [4.658, 8.422, 19.172], [8.535, 7.881, 16.674], [6.965, 6.92, 15.757], [4.856, 7.2, 16.416], [0.537, 3.106, 20.952], [3.256, 10.105, 20.755], [8.164, 5.289, 16.722], [9.922, 4.854, 21.239], [9.381, 4.882, 19.073], [4.502, 1.344, 19.016], [0.389, 1.309, 17.446], [4.784, 2.265, 14.171], [8.556, 1.36, 22.714], [2.008, 10.104, 22.34], [8.214, 9.945, 16.05], [10.218, 10.005, 16.488], [4.627, 10.215, 16.957], [9.922, 1.357, 21.239], [6.114, 1.356, 22.768], [7.258, 6.607, 22.341], [6.028, 1.213, 17.547], [3.306, 8.356, 22.713], [0.608, 8.375, 17.46], [3.306, 1.358, 22.708], [6.676, 8.889, 15.254], [8.553, 4.857, 22.711], [4.672, 4.857, 21.239], [4.629, 2.782, 16.791], [8.557, 8.357, 22.714], [8.506, 10.108, 20.757], [7.855, 2.348, 14.338], [5.786, 3.107, 20.954], [3.257, 6.607, 20.756], [6.115, 8.359, 22.765], [4.251, 7.208, 11.282], [0.533, 10.105, 20.953], [5.272, 7.143, 14.001], [4.674, 1.356, 21.237], [7.26, 10.106, 22.343], [5.785, 6.608, 20.951], [9.402, 8.836, 12.109], [2.847, 5.112, 17.591], [8.815, 3.082, 18.835], [2.491, 9.565, 13.395], [9.759, 3.039, 17.108], [7.25, 4.01, 16.833], [8.252, 4.329, 12.318], [4.66, 4.973, 12.585], [9.909, 4.731, 16.358], [5.452, 8.072, 12.367], [9.906, 8.073, 18.983], [10.468, 0.934, 13.801], [4.687, 5.677, 13.898], [9.014, 0.721, 14.378], [7.143, 2.966, 17.957], [6.614, 3.737, 15.405], [8.689, 0.307, 10.6], [1.736, 5.374, 16.594]]}, "structure_after_r2SCAN": {"cell_angstrom": [10.5, 10.5, 28.0], "elements": "Si O Si O Si O Si Si O O O Si O Si O O O Si O O O O Si O Si O O O O Si O O O O O O Si Si Si Si Si O O O O O Si O O O O O O O O O Si O O O Si Si O O O Si O Si O O Si Si O O Hf Hf O O Hf O Hf O O O O Hf Hf O Hf O Hf O O Hf O O O O O Hf O Hf O O O O Hf O O O O Hf O O Hf O O Hf Hf O O Hf O Hf Hf O Hf O O O Hf O O O Hf O O O O O O Hf Hf O O O Ga Ga O Be O O Ga Ga O Be Be O O O O Be", "tags": "010100001111110111111101100110010010111010000111100000100001010011010010121221122121122112221112211121211111221211112211122212121221221222121222111111111111111111", "positions_angstrom": [[3.743, 9.258, 7.329], [4.705, 9.685, 13.262], [0.996, 9.025, 6.488], [4.264, 4.785, 9.942], [5.669, 6.847, 7.495], [3.729, 0.395, 7.542], [1.188, 6.043, 6.168], [9.689, 3.949, 5.937], [0.964, 6.457, 16.573], [1.394, 8.43, 12.957], [8.866, 2.766, 10.179], [8.728, 1.375, 9.356], [2.349, 5.434, 11.32], [1.396, 4.14, 11.105], [6.398, 7.084, 8.92], [6.773, 9.496, 11.722], [4.614, 4.944, 14.973], [8.584, 6.007, 12.444], [0.3, 4.589, 9.979], [0.93, 3.796, 12.621], [8.09, 6.418, 13.892], [1.168, 1.939, 14.618], [3.985, 4.706, 6.29], [7.205, 2.142, 12.29], [5.326, 3.556, 15.161], [5.349, 4.508, 5.364], [6.988, 3.467, 7.197], [1.96, 2.642, 10.655], [1.896, 10.524, 10.05], [10.188, 5.199, 8.602], [9.614, 4.097, 7.564], [9.741, 3.741, 14.477], [8.946, 6.193, 8.887], [3.477, 3.138, 6.528], [10.133, 6.463, 12.14], [4.702, 2.614, 8.61], [3.956, 5.744, 11.227], [8.285, 9.43, 11.074], [5.024, 3.382, 9.967], [4.295, 1.884, 7.225], [7.728, 3.295, 11.187], [2.595, 9.152, 6.18], [4.532, 5.652, 7.54], [8.241, 4.316, 5.231], [0.747, 9.041, 8.098], [4.723, 2.258, 11.091], [0.288, 7.962, 11.898], [8.315, 8.563, 9.709], [1.007, 8.051, 10.431], [8.18, 1.117, 6.193], [0.695, 7.567, 5.821], [9.844, 1.242, 8.202], [0.072, 10.287, 5.999], [0.232, 5.026, 5.35], [3.081, 0.682, 12.308], [2.716, 5.594, 5.764], [6.854, 4.629, 6.046], [5.634, 1.477, 6.413], [7.288, 1.22, 8.604], [6.574, 3.812, 10.224], [9.772, 1.103, 6.551], [0.858, 3.483, 14.191], [5.046, 8.304, 6.992], [3.22, 8.6, 8.722], [7.616, 6.602, 11.23], [7.822, 7.038, 9.654], [6.85, 6.189, 6.556], [1.747, 9.042, 9.378], [0.929, 5.877, 7.779], [10.278, 2.436, 5.753], [1.838, 1.12, 11.261], [7.044, 1.832, 7.108], [7.202, 1.266, 15.356], [3.895, 3.275, 20.473], [4.863, 8.904, 15.296], [2.647, 6.767, 22.059], [6.75, 5.022, 22.483], [2.852, 9.211, 15.128], [3.897, 10.049, 18.38], [1.5, 5.018, 22.486], [2.647, 3.269, 22.059], [2.524, 2.432, 17.556], [9.145, 3.269, 20.474], [1.98, 10.334, 17.903], [7.99, 10.605, 17.526], [10.558, 8.517, 20.955], [7.897, 3.27, 22.06], [0.589, 0.864, 12.217], [3.976, 3.474, 18.292], [1.502, 8.518, 22.48], [5.309, 8.521, 20.955], [6.424, 10.271, 20.67], [1.592, 4.534, 15.188], [5.188, 1.16, 12.573], [5.298, 4.963, 18.877], [1.502, 1.52, 22.482], [9.144, 6.772, 20.473], [10.4, 1.632, 18.81], [7.115, 6.823, 17.868], [4.735, 6.772, 18.166], [3.943, 5.023, 22.431], [9.054, 6.794, 18.331], [1.173, 6.766, 20.67], [3.116, 8.143, 17.666], [5.219, 8.607, 18.9], [9.006, 8.032, 16.402], [7.364, 7.064, 15.713], [5.296, 7.253, 16.278], [1.175, 3.27, 20.669], [3.893, 10.269, 20.472], [8.634, 5.411, 16.512], [10.56, 5.018, 20.956], [9.982, 5.042, 18.784], [5.048, 1.477, 18.788], [0.918, 1.442, 17.107], [5.033, 2.384, 14.054], [9.194, 1.523, 22.431], [2.646, 10.268, 22.056], [8.62, 10.046, 15.789], [10.65, 10.157, 16.179], [5.05, 10.378, 16.696], [10.56, 1.52, 20.956], [6.751, 1.52, 22.485], [7.895, 6.77, 22.058], [6.516, 1.355, 17.31], [3.944, 8.52, 22.43], [1.184, 8.566, 17.09], [3.943, 1.521, 22.424], [6.991, 8.985, 15.095], [9.191, 5.021, 22.428], [5.309, 5.021, 20.956], [5.123, 2.934, 16.641], [9.194, 8.52, 22.431], [9.143, 10.271, 20.474], [8.171, 2.487, 14.106], [6.423, 3.27, 20.671], [3.894, 6.77, 20.473], [6.752, 8.522, 22.482], [4.308, 7.343, 11.141], [1.171, 10.269, 20.67], [5.385, 7.278, 13.824], [5.311, 1.52, 20.954], [7.897, 10.27, 22.06], [6.423, 6.772, 20.668], [9.428, 8.874, 12.075], [3.264, 5.241, 17.452], [9.391, 3.218, 18.563], [2.675, 9.626, 13.368], [10.332, 3.207, 16.884], [7.714, 4.144, 16.598], [8.376, 4.363, 12.231], [4.78, 5.112, 12.436], [10.387, 4.914, 16.195], [5.52, 8.18, 12.231], [10.518, 8.233, 18.665], [10.762, 1.041, 13.672], [4.899, 5.803, 13.756], [9.316, 0.858, 14.163], [7.705, 3.071, 17.688], [6.985, 3.885, 15.188], [8.782, 0.358, 10.576], [2.22, 5.476, 16.369]]}, "run_times": ["melt and quench of 2 cells with the learned potential PET-MAD, 64 runs (162 atoms): 2,162 to 5,181 s each on 4 vCPUs (AMD EPYC, Intel Xeon).", "r²SCAN relaxation, 127 runs (162 atoms): 99 to 544 s each on 16 vCPUs (AMD EPYC, Intel Xeon).", "HSE06 single point, 4 runs (162 atoms): 390 to 727 s each on 16 vCPUs (AMD EPYC, Intel Xeon)."]}